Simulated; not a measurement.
{"formula": "La5Pt5Au2", "space_group": "C2/m", "property": "Mössbauer parameters", "of": {"nucleus": "197Au"}, "method": {"name": "r²SCAN", "program": "dft", "known_error": "Those of linear gold(I) were 11 to 38% too small, and those of square-planar gold(III) up to 1.9 mm/s off, most of all where the measured one is near zero."}, "notes": ["Spin–orbit coupling is left out, which can move the gradients at and beside Pt and Au. In our tests it moved some heavy elements' by next to nothing, and Bi's in Bi₂Se₃ by over half.", "The line was fitted to shifts from −1.47 to +2.45 mm/s, so one outside that range may be further off."], "structure": {"cell": {"a": 15.59, "b": 4.13, "c": 11.407, "beta": 126.38}, "sites": [["La", "2a", 0, 0, 0], ["La", "4i", 0.1013, 0, 0.4224], ["La", "4i", 0.1916, 0, 0.8249], ["Pt", "2d", 0, 0.5, 0.5], ["Pt", "4i", 0.2836, 0, 0.3439], ["Pt", "4i", 0.4186, 0, 0.1183], ["Au", "4i", 0.3617, 0, 0.7474]], "relaxed_in": "r²SCAN", "starting_structure": "a calculated one from the Alexandria database"}, "values": {"sites": {"Au": {"isomer_shift_mm_per_s": null, "quadrupole_splitting_mm_per_s": 3.8, "Vzz_1e21_V_per_m2": 34.5, "asymmetry": 0.49, "Vzz_axis": "at 89° to its shortest bond (to Pt)"}}}, "ground_state": {"method": "r²SCAN", "program": "dft", "energy_above_hull_meV_per_atom": 46, "magnetic_order": "none"}, "notes_on_the_results": {"notes": ["The parameters are for atoms at rest. Velocities are for the γ ray of 77.3 keV. The splitting has the sign of eQVzz, for the ground level's tabulated quadrupole moment Q of +547 mb (Stone, IAEA, INDC(NDS)-0833, 2021).", "At Au the isomer shift comes out as +6.27 mm/s.", "By Löwdin's projections in the DFT code, Au's d orbitals hold 9.60 electrons, and dxy + dx²−y² − (dxz + dyz)/2 − dz² is −0.01, with z along the axis of Vzz. These counts move charge from anions to cations, so they compare only between sites with like neighbours, and to about 0.03 electron. A positive imbalance makes Vzz more positive, but uneven p orbitals, which aren't counted, often outweigh it.", "The isomer shift is against a source in Pt, from the density at the nucleus by a straight line that is fitted to the measured shifts of 12 sites. It misses those by nearly a fifth of their range, so the shift isn't given as a value."]}, "run_times": {"this_property": ["r²SCAN single point with electric field gradients (12 atoms, 735 k-points): 58 s on 16 vCPUs (Intel Xeon).", "r²SCAN single point with electric field gradients on a coarser k-mesh as a check (12 atoms, 300 k-points): 1.8 min on 4 vCPUs (Intel Xeon).", "r²SCAN single point (12 atoms, 300 k-points): 40 s on 16 vCPUs (Intel Xeon).", "Together these used 33 vCPU-minutes."]}}